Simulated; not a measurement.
{"formula": "Ni9S10", "space_group": "P-1", "property": "band gap", "method": {"name": "HSE06, without phonons or spin–orbit coupling", "program": "dft", "known_error": "In our tests HSE06 left no gap in two magnets that are measured to have one of about 1 eV or more."}, "notes": ["The calculation keeps the crystal's symmetry, so it could miss a gap that needs orbitals or charges to order, or atoms to pair.", "The remaining notes are on the crystal's structure and ground state.", "Without a U, r²SCAN can turn an insulating sulfide or selenide with moments into a metal, as r²SCAN did GaV₄S₈ in our tests, though most such metals had no gap in HSE06 either.", "r²SCAN can give a metal moments that are too large, or that the real one lacks, and can choose the wrong order."], "structure": {"cell": {"a": 6.362, "b": 5.955, "c": 7.949, "alpha": 111.93, "beta": 102.1, "gamma": 90.07}, "sites": [["Ni", "1a", 0, 0, 0], ["Ni", "2i", 0.0986, 0.3065, 0.607], ["Ni", "2i", 0.2184, 0.5883, 0.1888], ["Ni", "2i", 0.3044, 0.8985, 0.8038], ["Ni", "2i", 0.3973, 0.1892, 0.4006], ["S", "2i", 0.048, -0.0209, 0.3008], ["S", "2i", 0.1373, 0.6218, 0.9014], ["S", "2i", 0.2526, 0.5811, 0.4982], ["S", "2i", 0.3487, 0.2092, 0.1049], ["S", "2i", 0.4498, 0.1835, 0.6986]], "relaxed_in": "r²SCAN", "starting_structure": "a calculated one from the Alexandria database"}, "values": {"band_gap_eV": 0.0}, "ground_state": {"method": "r²SCAN", "program": "dft", "energy_above_hull_meV_per_atom": 39, "band_gap_eV": 0.0, "magnetic_order": "ferrimagnetic"}, "notes_on_the_results": {"notes": ["It isn't counted as a half-metal in HSE06: the minority spin has a gap of 2.03 eV, but the Fermi level lies at or beyond its lower edge."]}, "run_times": {"this_property": ["HSE06 single point with band energies, 2 runs (19 atoms, 75 k-points, bands at 17 k-points, spin-polarised): 2.6 to 2.8 min each on 32 vCPUs (Intel Xeon).", "PBEsol+U single point, 6 runs (19 atoms, 12 k-points, spin-polarised): 11 to 24 s each on 4 vCPUs (Intel Xeon), summing to 2.0 min.", "PBEsol+U search for the lowest filling of the orbitals (19 atoms, 12 k-points, spin-polarised, light settings): 30 s on 4 vCPUs (Intel Xeon).", "Together these used 3.0 vCPU-hours."]}}